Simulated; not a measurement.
{"series": "Dopants on 1.56% of the C sites of 3C-SiC (7.6×10²⁰ cm⁻³)", "what_changes": "the dopant", "about": "These values are gathered from the members' own records, and the series may have further members that aren't given here. A pair of members is compared in the methods that have both. The methods disagree on it if two put it in opposite orders, each by more than any stated margin, and it's otherwise too close to tell if one is within that margin. Signs are counted likewise. A percentage is null where the mean size is within the margin. Agreement between methods doesn't show that they're right.", "quantities": [{"quantity": "free electrons for each dopant, with holes negative", "methods_and_checks": ["Plane-wave PAW calculations in VASP 6.6.1 (our patched build) of ordered supercells with the undoped lattice, on r²SCAN's structures (with rVV10 in a layered host), with no spin–orbit coupling. Our own script unfolds their bands onto the host's."], "members": [{"member": "B", "note": "In r²SCAN, TASK and LAK it has a moment. In r²SCAN, TASK and LAK its carriers are neither clearly free nor clearly bound. In r²SCAN, TASK and LAK a band edge isn't well defined."}, {"member": "N", "HSE06": 1.0, "r²SCAN": 1.0, "TASK": 1.0, "LAK": 1.0}, {"member": "Mg", "note": "It lowers its site's symmetry to the point group 3m. Another site or form lies close, and the other methods might prefer it. In HSE06, r²SCAN, TASK and LAK other states lie between the host's edges, so the cell's own gap is narrower.", "HSE06": 0.0, "r²SCAN": 0.0, "TASK": 0.0, "LAK": 0.0}, {"member": "Al", "note": "In r²SCAN, TASK and LAK it has a moment.", "r²SCAN": 0.0, "TASK": 0.0, "LAK": 0.0}, {"member": "P", "HSE06": 1.0, "r²SCAN": 1.0, "TASK": 1.0, "LAK": 1.0}, {"member": "Ti", "note": "It lowers its site's symmetry to the point group 3m. In HSE06, TASK and LAK a band edge isn't well defined. In r²SCAN other states lie between the host's edges, so the cell's own gap is narrower.", "HSE06": 0.0, "r²SCAN": 0.0, "TASK": 0.0, "LAK": 0.0}, {"member": "Zn", "note": "In r²SCAN, TASK and LAK it has a moment.", "r²SCAN": 0.0, "TASK": 0.0, "LAK": 0.0}, {"member": "Ga", "note": "In r²SCAN, TASK and LAK it has a moment.", "r²SCAN": 0.0, "TASK": 0.0, "LAK": 0.0}, {"member": "Ge", "note": "In HSE06, r²SCAN, TASK and LAK a band edge isn't well defined.", "HSE06": 0.0, "r²SCAN": 0.0, "TASK": 0.0, "LAK": 0.0}, {"member": "As", "note": "In HSE06, r²SCAN, TASK and LAK its effect on the Fermi level is uncertain.", "HSE06": 1.0, "r²SCAN": 1.0, "TASK": 1.0, "LAK": 1.0}, {"member": "Se", "note": "In HSE06, r²SCAN, TASK and LAK its effect on the Fermi level is uncertain. In LAK it mixes so much with the band that its mass is rough.", "HSE06": 2.0, "r²SCAN": 2.0, "TASK": 2.0, "LAK": 2.0}, {"member": "In", "note": "In r²SCAN, TASK and LAK it has a moment.", "r²SCAN": 0.0, "TASK": 0.0, "LAK": 0.0}, {"member": "Sn", "note": "In HSE06, r²SCAN, TASK and LAK other states lie between the host's edges, so the cell's own gap is narrower.", "HSE06": 0.0, "r²SCAN": 0.0, "TASK": 0.0, "LAK": 0.0}, {"member": "Sb", "note": "In HSE06, r²SCAN, TASK and LAK its effect on the Fermi level is uncertain. In HSE06, r²SCAN, TASK and LAK a band edge isn't well defined.", "HSE06": 1.0, "r²SCAN": 1.0, "TASK": 1.0, "LAK": 1.0}, {"member": "Te", "note": "In HSE06, r²SCAN, TASK and LAK its effect on the Fermi level is uncertain. In LAK it mixes so much with the band that its mass is rough.", "HSE06": 2.0, "r²SCAN": 2.0, "TASK": 2.0, "LAK": 2.0}, {"member": "Tl", "note": "In r²SCAN, TASK and LAK it has a moment. In r²SCAN its carriers are neither clearly free nor clearly bound.", "TASK": 0.0, "LAK": 0.0}, {"member": "Pb", "note": "In HSE06, r²SCAN, TASK and LAK other states lie between the host's edges, so the cell's own gap is narrower.", "HSE06": 0.0, "r²SCAN": 0.0, "TASK": 0.0, "LAK": 0.0}, {"member": "Bi", "note": "In HSE06, r²SCAN, TASK and LAK a band edge isn't well defined. In LAK it mixes so much with the band that its mass is rough.", "HSE06": 1.0, "r²SCAN": 1.0, "TASK": 1.0, "LAK": 1.0}], "agreement": {"margin": 0.15, "all methods": {"on_each_member's_sign": {"agree": 7, "disagree": 0, "too_close_to_tell": 10}, "on_each_pair's_order": {"agree": 80, "disagree": 0, "too_close_to_tell": 56}}, "LAK against TASK": {"on_each_member's_sign": {"agree": 7, "disagree": 0, "too_close_to_tell": 10}, "on_each_pair's_order": {"agree": 80, "disagree": 0, "too_close_to_tell": 56}, "mean_difference": 0.0, "mean_absolute_difference_as_percent_of_the_mean_size": 0.0, "mean_absolute_difference_in_changes_between_members_as_percent_of_their_mean_size": 0.0}, "r²SCAN against TASK": {"on_each_member's_sign": {"agree": 7, "disagree": 0, "too_close_to_tell": 9}, "on_each_pair's_order": {"agree": 73, "disagree": 0, "too_close_to_tell": 47}, "mean_difference": 0.0, "mean_absolute_difference_as_percent_of_the_mean_size": 0.0, "mean_absolute_difference_in_changes_between_members_as_percent_of_their_mean_size": 0.0}, "HSE06 against TASK": {"on_each_member's_sign": {"agree": 7, "disagree": 0, "too_close_to_tell": 5}, "on_each_pair's_order": {"agree": 45, "disagree": 0, "too_close_to_tell": 21}, "mean_difference": 0.0, "mean_absolute_difference_as_percent_of_the_mean_size": 0.0, "mean_absolute_difference_in_changes_between_members_as_percent_of_their_mean_size": 0.0}}}, {"quantity": "the gap between the cell's own filled and empty bands, at the undoped lattice, in eV", "methods_and_checks": ["Plane-wave PAW calculations in VASP 6.6.1 (our patched build) of ordered supercells with the undoped lattice, on r²SCAN's structures (with rVV10 in a layered host), with no spin–orbit coupling. Our own script unfolds their bands onto the host's. It's over the k-points that were run, and counts the dopant's own bands. It's negative where they overlap, and isn't given where the carriers are clearly free or a band is partly filled."], "members": [{"member": "B", "note": "In r²SCAN, TASK and LAK it has a moment. In r²SCAN, TASK and LAK its carriers are neither clearly free nor clearly bound. In r²SCAN, TASK and LAK a band edge isn't well defined."}, {"member": "Mg", "note": "It lowers its site's symmetry to the point group 3m. Another site or form lies close, and the other methods might prefer it. In HSE06, r²SCAN, TASK and LAK other states lie between the host's edges, so the cell's own gap is narrower.", "HSE06": 0.592, "r²SCAN": 0.267, "TASK": 0.416, "LAK": 0.532}, {"member": "Al", "note": "In r²SCAN, TASK and LAK it has a moment."}, {"member": "Ti", "note": "It lowers its site's symmetry to the point group 3m. In HSE06, TASK and LAK a band edge isn't well defined. In r²SCAN other states lie between the host's edges, so the cell's own gap is narrower.", "HSE06": 0.412, "r²SCAN": 0.097, "TASK": 0.177, "LAK": 0.297}, {"member": "Zn", "note": "In r²SCAN, TASK and LAK it has a moment."}, {"member": "Ga", "note": "In r²SCAN, TASK and LAK it has a moment."}, {"member": "Ge", "note": "In HSE06, r²SCAN, TASK and LAK a band edge isn't well defined.", "HSE06": 1.605, "r²SCAN": 1.134, "TASK": 1.352, "LAK": 1.488}, {"member": "As", "note": "In HSE06, r²SCAN, TASK and LAK its effect on the Fermi level is uncertain."}, {"member": "Se", "note": "In HSE06, r²SCAN, TASK and LAK its effect on the Fermi level is uncertain. In LAK it mixes so much with the band that its mass is rough."}, {"member": "In", "note": "In r²SCAN, TASK and LAK it has a moment."}, {"member": "Sn", "note": "In HSE06, r²SCAN, TASK and LAK other states lie between the host's edges, so the cell's own gap is narrower.", "HSE06": 0.976, "r²SCAN": 0.529, "TASK": 0.679, "LAK": 0.817}, {"member": "Sb", "note": "In HSE06, r²SCAN, TASK and LAK its effect on the Fermi level is uncertain. In HSE06, r²SCAN, TASK and LAK a band edge isn't well defined."}, {"member": "Te", "note": "In HSE06, r²SCAN, TASK and LAK its effect on the Fermi level is uncertain. In LAK it mixes so much with the band that its mass is rough."}, {"member": "Tl", "note": "In r²SCAN, TASK and LAK it has a moment. In r²SCAN its carriers are neither clearly free nor clearly bound."}, {"member": "Pb", "note": "In HSE06, r²SCAN, TASK and LAK other states lie between the host's edges, so the cell's own gap is narrower.", "HSE06": 0.717, "r²SCAN": 0.291, "TASK": 0.425, "LAK": 0.539}, {"member": "Bi", "note": "In HSE06, r²SCAN, TASK and LAK a band edge isn't well defined. In LAK it mixes so much with the band that its mass is rough."}], "agreement": {"margin": 0.01, "all methods": {"on_each_member's_sign": {"agree": 5, "disagree": 0}, "on_each_pair's_order": {"agree": 9, "disagree": 0, "too_close_to_tell": 1}}, "r²SCAN against HSE06": {"on_each_member's_sign": {"agree": 5, "disagree": 0}, "on_each_pair's_order": {"agree": 10, "disagree": 0}, "mean_difference": -0.397, "mean_absolute_difference_as_percent_of_the_mean_size": 46.1, "mean_absolute_difference_in_changes_between_members_as_percent_of_their_mean_size": 15.7}, "TASK against HSE06": {"on_each_member's_sign": {"agree": 5, "disagree": 0}, "on_each_pair's_order": {"agree": 9, "disagree": 0, "too_close_to_tell": 1}, "mean_difference": -0.251, "mean_absolute_difference_as_percent_of_the_mean_size": 29.1, "mean_absolute_difference_in_changes_between_members_as_percent_of_their_mean_size": 10.8}, "LAK against HSE06": {"on_each_member's_sign": {"agree": 5, "disagree": 0}, "on_each_pair's_order": {"agree": 9, "disagree": 0, "too_close_to_tell": 1}, "mean_difference": -0.126, "mean_absolute_difference_as_percent_of_the_mean_size": 14.6, "mean_absolute_difference_in_changes_between_members_as_percent_of_their_mean_size": 10.1}}}, {"quantity": "the change in the gap between the host's band edges, at the undoped lattice, in eV", "methods_and_checks": ["Plane-wave PAW calculations in VASP 6.6.1 (our patched build) of ordered supercells with the undoped lattice, on r²SCAN's structures (with rVV10 in a layered host), with no spin–orbit coupling. Our own script unfolds their bands onto the host's. None of these functionals has the carriers' dynamical screening, which narrows a real doped crystal's gap, and only the hybrid has part of their exchange. The gap's narrowing by carriers missed our check: for Si in β-Ga₂O₃ and Zn in GaAs, HSE06 gave only about 12% of that inferred from measurements, and the meta-GGAs about 5%. For 11 isovalent dopants in tetrahedral hosts and In₂O₃, HSE06's change of gap, with the lattice free, always had the measured sign, and a median error of 0.02 eV, or 18% (15 to 34% in the meta-GGAs). It missed our check on the differences between one host's dopants. The array's shape matters. For 147 dopants in two shapes of cell, scaled to one concentration, r²SCAN's change of gap differed by a median of 0.012 eV (28% of it), and for one in ten by over 0.04 eV, or more than its own size. The edges are the host's own, at Γ and at X, and each is the mean of any states that the dopant splits, at one k-point of the cell. Its own states, a split-off one or another valley may lie further into the gap."], "members": [{"member": "B", "note": "In r²SCAN, TASK and LAK it has a moment. In r²SCAN, TASK and LAK its carriers are neither clearly free nor clearly bound. In r²SCAN, TASK and LAK a band edge isn't well defined."}, {"member": "N", "HSE06": -0.038, "r²SCAN": -0.013, "TASK": -0.025, "LAK": -0.031}, {"member": "Mg", "note": "It lowers its site's symmetry to the point group 3m. Another site or form lies close, and the other methods might prefer it. In HSE06, r²SCAN, TASK and LAK other states lie between the host's edges, so the cell's own gap is narrower.", "HSE06": 0.077, "r²SCAN": 0.096, "TASK": 0.079, "LAK": 0.053}, {"member": "Al", "note": "In r²SCAN, TASK and LAK it has a moment.", "r²SCAN": 0.125, "TASK": 0.124, "LAK": 0.106}, {"member": "P", "HSE06": -0.084, "r²SCAN": -0.054, "TASK": -0.075, "LAK": -0.081}, {"member": "Ti", "note": "It lowers its site's symmetry to the point group 3m. In HSE06, TASK and LAK a band edge isn't well defined. In r²SCAN other states lie between the host's edges, so the cell's own gap is narrower.", "r²SCAN": 0.046}, {"member": "Zn", "note": "In r²SCAN, TASK and LAK it has a moment.", "r²SCAN": 0.141, "TASK": 0.142, "LAK": 0.126}, {"member": "Ga", "note": "In r²SCAN, TASK and LAK it has a moment.", "r²SCAN": 0.133, "TASK": 0.134, "LAK": 0.118}, {"member": "Ge", "note": "In HSE06, r²SCAN, TASK and LAK a band edge isn't well defined."}, {"member": "As", "note": "In HSE06, r²SCAN, TASK and LAK its effect on the Fermi level is uncertain.", "HSE06": -0.121, "r²SCAN": -0.086, "TASK": -0.107, "LAK": -0.118}, {"member": "Se", "note": "In HSE06, r²SCAN, TASK and LAK its effect on the Fermi level is uncertain. In LAK it mixes so much with the band that its mass is rough.", "HSE06": -0.123, "r²SCAN": -0.08, "TASK": -0.112, "LAK": -0.129}, {"member": "In", "note": "In r²SCAN, TASK and LAK it has a moment.", "r²SCAN": 0.122, "TASK": 0.115, "LAK": 0.097}, {"member": "Sn", "note": "In HSE06, r²SCAN, TASK and LAK other states lie between the host's edges, so the cell's own gap is narrower.", "HSE06": 0.116, "r²SCAN": 0.115, "TASK": 0.111, "LAK": 0.093}, {"member": "Sb", "note": "In HSE06, r²SCAN, TASK and LAK its effect on the Fermi level is uncertain. In HSE06, r²SCAN, TASK and LAK a band edge isn't well defined."}, {"member": "Te", "note": "In HSE06, r²SCAN, TASK and LAK its effect on the Fermi level is uncertain. In LAK it mixes so much with the band that its mass is rough.", "HSE06": -0.205, "r²SCAN": -0.151, "TASK": -0.193, "LAK": -0.218}, {"member": "Tl", "note": "In r²SCAN, TASK and LAK it has a moment. In r²SCAN its carriers are neither clearly free nor clearly bound.", "r²SCAN": 0.11, "TASK": 0.102, "LAK": 0.082}, {"member": "Pb", "note": "In HSE06, r²SCAN, TASK and LAK other states lie between the host's edges, so the cell's own gap is narrower.", "HSE06": 0.102, "r²SCAN": 0.102, "TASK": 0.097, "LAK": 0.075}, {"member": "Bi", "note": "In HSE06, r²SCAN, TASK and LAK a band edge isn't well defined. In LAK it mixes so much with the band that its mass is rough."}], "agreement": {"margin": 0.01, "all methods": {"on_each_member's_sign": {"agree": 13, "disagree": 0}, "on_each_pair's_order": {"agree": 69, "disagree": 0, "too_close_to_tell": 9}}, "TASK against r²SCAN": {"on_each_member's_sign": {"agree": 13, "disagree": 0}, "on_each_pair's_order": {"agree": 69, "disagree": 0, "too_close_to_tell": 9}, "mean_difference": -0.0129, "mean_absolute_difference_as_percent_of_the_mean_size": 13.0, "mean_absolute_difference_in_changes_between_members_as_percent_of_their_mean_size": 13.1}, "LAK against r²SCAN": {"on_each_member's_sign": {"agree": 13, "disagree": 0}, "on_each_pair's_order": {"agree": 69, "disagree": 0, "too_close_to_tell": 9}, "mean_difference": -0.0298, "mean_absolute_difference_as_percent_of_the_mean_size": 29.1, "mean_absolute_difference_in_changes_between_members_as_percent_of_their_mean_size": 14.2}, "HSE06 against r²SCAN": {"on_each_member's_sign": {"agree": 8, "disagree": 0}, "on_each_pair's_order": {"agree": 26, "disagree": 0, "too_close_to_tell": 2}, "mean_difference": -0.0256, "mean_absolute_difference_as_percent_of_the_mean_size": 29.7, "mean_absolute_difference_in_changes_between_members_as_percent_of_their_mean_size": 19.4}}}, {"quantity": "the change in the gap once the lattice is free, in eV", "methods_and_checks": ["Plane-wave PAW calculations in VASP 6.6.1 (our patched build) of ordered supercells with the undoped lattice, on r²SCAN's structures (with rVV10 in a layered host), with no spin–orbit coupling. Our own script unfolds their bands onto the host's. None of these functionals has the carriers' dynamical screening, which narrows a real doped crystal's gap, and only the hybrid has part of their exchange. The gap's narrowing by carriers missed our check: for Si in β-Ga₂O₃ and Zn in GaAs, HSE06 gave only about 12% of that inferred from measurements, and the meta-GGAs about 5%. For 11 isovalent dopants in tetrahedral hosts and In₂O₃, HSE06's change of gap, with the lattice free, always had the measured sign, and a median error of 0.02 eV, or 18% (15 to 34% in the meta-GGAs). It missed our check on the differences between one host's dopants. The array's shape matters. For 147 dopants in two shapes of cell, scaled to one concentration, r²SCAN's change of gap differed by a median of 0.012 eV (28% of it), and for one in ten by over 0.04 eV, or more than its own size. The edges are the host's own, at Γ and at X, and each is the mean of any states that the dopant splits, at one k-point of the cell. Its own states, a split-off one or another valley may lie further into the gap. To that is added the undoped host's change of gap, in r²SCAN, under the strain that would free the doped cell."], "members": [{"member": "B", "note": "In r²SCAN, TASK and LAK it has a moment. In r²SCAN, TASK and LAK its carriers are neither clearly free nor clearly bound. In r²SCAN, TASK and LAK a band edge isn't well defined."}, {"member": "N", "HSE06": -0.039, "r²SCAN": -0.014, "TASK": -0.027, "LAK": -0.032}, {"member": "Mg", "note": "It lowers its site's symmetry to the point group 3m. Another site or form lies close, and the other methods might prefer it. In HSE06, r²SCAN, TASK and LAK other states lie between the host's edges, so the cell's own gap is narrower.", "HSE06": 0.082, "r²SCAN": 0.102, "TASK": 0.085, "LAK": 0.058}, {"member": "Al", "note": "In r²SCAN, TASK and LAK it has a moment.", "r²SCAN": 0.134, "TASK": 0.133, "LAK": 0.115}, {"member": "P", "HSE06": -0.078, "r²SCAN": -0.048, "TASK": -0.069, "LAK": -0.075}, {"member": "Ti", "note": "It lowers its site's symmetry to the point group 3m. In HSE06, TASK and LAK a band edge isn't well defined. In r²SCAN other states lie between the host's edges, so the cell's own gap is narrower.", "r²SCAN": 0.052}, {"member": "Zn", "note": "In r²SCAN, TASK and LAK it has a moment.", "r²SCAN": 0.149, "TASK": 0.149, "LAK": 0.133}, {"member": "Ga", "note": "In r²SCAN, TASK and LAK it has a moment.", "r²SCAN": 0.141, "TASK": 0.142, "LAK": 0.126}, {"member": "Ge", "note": "In HSE06, r²SCAN, TASK and LAK a band edge isn't well defined."}, {"member": "As", "note": "In HSE06, r²SCAN, TASK and LAK its effect on the Fermi level is uncertain.", "HSE06": -0.113, "r²SCAN": -0.078, "TASK": -0.1, "LAK": -0.111}, {"member": "Se", "note": "In HSE06, r²SCAN, TASK and LAK its effect on the Fermi level is uncertain. In LAK it mixes so much with the band that its mass is rough.", "HSE06": -0.116, "r²SCAN": -0.074, "TASK": -0.106, "LAK": -0.123}, {"member": "In", "note": "In r²SCAN, TASK and LAK it has a moment.", "r²SCAN": 0.133, "TASK": 0.126, "LAK": 0.108}, {"member": "Sn", "note": "In HSE06, r²SCAN, TASK and LAK other states lie between the host's edges, so the cell's own gap is narrower.", "HSE06": 0.128, "r²SCAN": 0.127, "TASK": 0.123, "LAK": 0.104}, {"member": "Sb", "note": "In HSE06, r²SCAN, TASK and LAK its effect on the Fermi level is uncertain. In HSE06, r²SCAN, TASK and LAK a band edge isn't well defined."}, {"member": "Te", "note": "In HSE06, r²SCAN, TASK and LAK its effect on the Fermi level is uncertain. In LAK it mixes so much with the band that its mass is rough.", "HSE06": -0.195, "r²SCAN": -0.141, "TASK": -0.183, "LAK": -0.208}, {"member": "Tl", "note": "In r²SCAN, TASK and LAK it has a moment. In r²SCAN its carriers are neither clearly free nor clearly bound.", "r²SCAN": 0.122, "TASK": 0.113, "LAK": 0.093}, {"member": "Pb", "note": "In HSE06, r²SCAN, TASK and LAK other states lie between the host's edges, so the cell's own gap is narrower.", "HSE06": 0.115, "r²SCAN": 0.115, "TASK": 0.109, "LAK": 0.088}, {"member": "Bi", "note": "In HSE06, r²SCAN, TASK and LAK a band edge isn't well defined. In LAK it mixes so much with the band that its mass is rough."}], "agreement": {"margin": 0.01, "all methods": {"on_each_member's_sign": {"agree": 13, "disagree": 0}, "on_each_pair's_order": {"agree": 69, "disagree": 0, "too_close_to_tell": 9}}, "TASK against r²SCAN": {"on_each_member's_sign": {"agree": 13, "disagree": 0}, "on_each_pair's_order": {"agree": 69, "disagree": 0, "too_close_to_tell": 9}, "mean_difference": -0.0133, "mean_absolute_difference_as_percent_of_the_mean_size": 12.7, "mean_absolute_difference_in_changes_between_members_as_percent_of_their_mean_size": 12.9}, "LAK against r²SCAN": {"on_each_member's_sign": {"agree": 13, "disagree": 0}, "on_each_pair's_order": {"agree": 69, "disagree": 0, "too_close_to_tell": 9}, "mean_difference": -0.0302, "mean_absolute_difference_as_percent_of_the_mean_size": 28.4, "mean_absolute_difference_in_changes_between_members_as_percent_of_their_mean_size": 14.1}, "HSE06 against r²SCAN": {"on_each_member's_sign": {"agree": 8, "disagree": 0}, "on_each_pair's_order": {"agree": 27, "disagree": 0, "too_close_to_tell": 1}, "mean_difference": -0.0256, "mean_absolute_difference_as_percent_of_the_mean_size": 29.6, "mean_absolute_difference_in_changes_between_members_as_percent_of_their_mean_size": 19.0}}}, {"quantity": "the lattice's mean linear strain over the dopants' density, in Å³", "methods_and_checks": ["r²SCAN in VASP 6.6.1 (our patched build): the stress of an ordered supercell, relaxed at the undoped lattice, over the host's stiffness. Against measured lattices, for 17 dopants in Si, Ge, diamond, GaAs, GaSb and two oxides, the median error in the strain over the dopants' density was 0.25 Å³, or 9%, with every sign right, which passed our check. In those oxides, Nb's in SrTiO₃ was 1% too large, and Sn's in In₂O₃ 37% too small. It has no layered host."], "members": [{"member": "B", "note": "In r²SCAN, TASK and LAK it has a moment. In r²SCAN, TASK and LAK its carriers are neither clearly free nor clearly bound. In r²SCAN, TASK and LAK a band edge isn't well defined.", "r²SCAN": 1.63}, {"member": "N", "r²SCAN": -1.01}, {"member": "Mg", "note": "It lowers its site's symmetry to the point group 3m. Another site or form lies close, and the other methods might prefer it. In HSE06, r²SCAN, TASK and LAK other states lie between the host's edges, so the cell's own gap is narrower.", "r²SCAN": 3.83}, {"member": "Al", "note": "In r²SCAN, TASK and LAK it has a moment.", "r²SCAN": 6.22}, {"member": "P", "r²SCAN": 3.85}, {"member": "Ti", "note": "It lowers its site's symmetry to the point group 3m. In HSE06, TASK and LAK a band edge isn't well defined. In r²SCAN other states lie between the host's edges, so the cell's own gap is narrower.", "r²SCAN": 4.2}, {"member": "Zn", "note": "In r²SCAN, TASK and LAK it has a moment.", "r²SCAN": 5.04}, {"member": "Ga", "note": "In r²SCAN, TASK and LAK it has a moment.", "r²SCAN": 5.63}, {"member": "Ge", "note": "In HSE06, r²SCAN, TASK and LAK a band edge isn't well defined.", "r²SCAN": 5.66}, {"member": "As", "note": "In HSE06, r²SCAN, TASK and LAK its effect on the Fermi level is uncertain.", "r²SCAN": 4.91}, {"member": "Se", "note": "In HSE06, r²SCAN, TASK and LAK its effect on the Fermi level is uncertain. In LAK it mixes so much with the band that its mass is rough.", "r²SCAN": 4.4}, {"member": "In", "note": "In r²SCAN, TASK and LAK it has a moment.", "r²SCAN": 7.52}, {"member": "Sn", "note": "In HSE06, r²SCAN, TASK and LAK other states lie between the host's edges, so the cell's own gap is narrower.", "r²SCAN": 8.02}, {"member": "Sb", "note": "In HSE06, r²SCAN, TASK and LAK its effect on the Fermi level is uncertain. In HSE06, r²SCAN, TASK and LAK a band edge isn't well defined.", "r²SCAN": 7.48}, {"member": "Te", "note": "In HSE06, r²SCAN, TASK and LAK its effect on the Fermi level is uncertain. In LAK it mixes so much with the band that its mass is rough.", "r²SCAN": 6.79}, {"member": "Tl", "note": "In r²SCAN, TASK and LAK it has a moment. In r²SCAN its carriers are neither clearly free nor clearly bound.", "r²SCAN": 7.71}, {"member": "Pb", "note": "In HSE06, r²SCAN, TASK and LAK other states lie between the host's edges, so the cell's own gap is narrower.", "r²SCAN": 8.5}, {"member": "Bi", "note": "In HSE06, r²SCAN, TASK and LAK a band edge isn't well defined. In LAK it mixes so much with the band that its mass is rough.", "r²SCAN": 8.17}]}, {"quantity": "the Fermi level's depth into the conduction band, in eV", "methods_and_checks": ["Plane-wave PAW calculations in VASP 6.6.1 (our patched build) of ordered supercells with the undoped lattice, on r²SCAN's structures (with rVV10 in a layered host), with no spin–orbit coupling. Our own script unfolds their bands onto the host's. The rise of the absorption edge, or of the Fermi level over the valence edge, missed our check: for 10 donors in oxides and GaN, HSE06's was always above the measured one, by a median of 0.24 eV, or 82%, and the meta-GGAs' by 0.23 to 0.29 eV. It had the right order in 39 of the 41 pairs of one lab's samples that differ by over 0.05 eV. Between two shapes of cell, for 120 donors and acceptors in r²SCAN, the dopant's effect on the Fermi level differed by a median of 0.006 eV (2% of its depth), and for one in ten by over 0.04 eV (9%). Its effect on the mass differed by under 4% of the mass for nine in ten."], "members": [{"member": "N", "HSE06": 0.426, "TASK": 0.442, "LAK": 0.4}, {"member": "P", "HSE06": 0.417, "TASK": 0.43, "LAK": 0.385}, {"member": "As", "note": "In HSE06, r²SCAN, TASK and LAK its effect on the Fermi level is uncertain.", "HSE06": 0.406, "TASK": 0.415, "LAK": 0.368}, {"member": "Se", "note": "In HSE06, r²SCAN, TASK and LAK its effect on the Fermi level is uncertain. In LAK it mixes so much with the band that its mass is rough.", "HSE06": 0.564, "TASK": 0.573, "LAK": 0.486}, {"member": "Sb", "note": "In HSE06, r²SCAN, TASK and LAK its effect on the Fermi level is uncertain. In HSE06, r²SCAN, TASK and LAK a band edge isn't well defined.", "HSE06": 0.378, "TASK": 0.379, "LAK": 0.325}, {"member": "Te", "note": "In HSE06, r²SCAN, TASK and LAK its effect on the Fermi level is uncertain. In LAK it mixes so much with the band that its mass is rough.", "HSE06": 0.533, "TASK": 0.529, "LAK": 0.437}, {"member": "Bi", "note": "In HSE06, r²SCAN, TASK and LAK a band edge isn't well defined. In LAK it mixes so much with the band that its mass is rough."}]}, {"quantity": "the electrons' optical mass, in free electron masses", "methods_and_checks": ["Plane-wave PAW calculations in VASP 6.6.1 (our patched build) of ordered supercells with the undoped lattice, on r²SCAN's structures (with rVV10 in a layered host), with no spin–orbit coupling. Our own script unfolds their bands onto the host's. The masses missed our check against measured plasma energies: for 10 pairs of host and dopant, HSE06's median error was 32%, and the meta-GGAs' 19 to 34%. In HSE06, Mo in In₂O₃ got no mass, and counts as a miss. P in Ge was within 1%, Sn in In₂O₃ about 10% too light, C in GaAs 45% too heavy, and Nb in SrTiO₃ 65% too light. Two labs' masses for Al in ZnO themselves differ by a factor of 1.8. Between two shapes of cell, for 120 donors and acceptors in r²SCAN, the dopant's effect on the Fermi level differed by a median of 0.006 eV (2% of its depth), and for one in ten by over 0.04 eV (9%). Its effect on the mass differed by under 4% of the mass for nine in ten."], "members": [{"member": "N", "HSE06": 0.331, "r²SCAN": 0.342, "TASK": 0.32, "LAK": 0.35}, {"member": "P", "HSE06": 0.33, "r²SCAN": 0.342, "TASK": 0.32, "LAK": 0.349}, {"member": "As", "note": "In HSE06, r²SCAN, TASK and LAK its effect on the Fermi level is uncertain.", "HSE06": 0.329, "r²SCAN": 0.341, "TASK": 0.319, "LAK": 0.347}, {"member": "Se", "note": "In HSE06, r²SCAN, TASK and LAK its effect on the Fermi level is uncertain. In LAK it mixes so much with the band that its mass is rough.", "HSE06": 0.352, "r²SCAN": 0.369, "TASK": 0.345, "LAK": 0.374}, {"member": "Sb", "note": "In HSE06, r²SCAN, TASK and LAK its effect on the Fermi level is uncertain. In HSE06, r²SCAN, TASK and LAK a band edge isn't well defined.", "HSE06": 0.328, "r²SCAN": 0.34, "TASK": 0.318, "LAK": 0.346}, {"member": "Te", "note": "In HSE06, r²SCAN, TASK and LAK its effect on the Fermi level is uncertain. In LAK it mixes so much with the band that its mass is rough.", "HSE06": 0.354, "r²SCAN": 0.372, "TASK": 0.347, "LAK": 0.377}, {"member": "Bi", "note": "In HSE06, r²SCAN, TASK and LAK a band edge isn't well defined. In LAK it mixes so much with the band that its mass is rough.", "HSE06": 0.323, "r²SCAN": 0.336, "TASK": 0.314, "LAK": 0.34}], "agreement": {"margin": 0.03, "all methods": {"on_each_member's_sign": {"agree": 7, "disagree": 0}, "on_each_pair's_order": {"agree": 1, "disagree": 0, "too_close_to_tell": 20}}, "r²SCAN against HSE06": {"on_each_member's_sign": {"agree": 7, "disagree": 0}, "on_each_pair's_order": {"agree": 1, "disagree": 0, "too_close_to_tell": 20}, "mean_difference": 0.0136, "mean_absolute_difference_as_percent_of_the_mean_size": 4.0, "mean_absolute_difference_in_changes_between_members_as_percent_of_their_mean_size": null}, "TASK against HSE06": {"on_each_member's_sign": {"agree": 7, "disagree": 0}, "on_each_pair's_order": {"agree": 1, "disagree": 0, "too_close_to_tell": 20}, "mean_difference": -0.00914, "mean_absolute_difference_as_percent_of_the_mean_size": 2.7, "mean_absolute_difference_in_changes_between_members_as_percent_of_their_mean_size": null}, "LAK against HSE06": {"on_each_member's_sign": {"agree": 7, "disagree": 0}, "on_each_pair's_order": {"agree": 1, "disagree": 0, "too_close_to_tell": 20}, "mean_difference": 0.0194, "mean_absolute_difference_as_percent_of_the_mean_size": 5.8, "mean_absolute_difference_in_changes_between_members_as_percent_of_their_mean_size": null}}}, {"quantity": "the electrons' optical mass over that of the undoped host's rigid bands with as many, less one, in %", "methods_and_checks": ["Plane-wave PAW calculations in VASP 6.6.1 (our patched build) of ordered supercells with the undoped lattice, on r²SCAN's structures (with rVV10 in a layered host), with no spin–orbit coupling. Our own script unfolds their bands onto the host's. Between two shapes of cell, for 120 donors and acceptors in r²SCAN, the dopant's effect on the Fermi level differed by a median of 0.006 eV (2% of its depth), and for one in ten by over 0.04 eV (9%). Its effect on the mass differed by under 4% of the mass for nine in ten."], "members": [{"member": "N", "HSE06": -1.0, "r²SCAN": 0.0, "TASK": 0.0, "LAK": 0.0}, {"member": "P", "HSE06": -1.0, "r²SCAN": 0.0, "TASK": 0.0, "LAK": 0.0}, {"member": "As", "note": "In HSE06, r²SCAN, TASK and LAK its effect on the Fermi level is uncertain.", "HSE06": -2.0, "r²SCAN": -1.0, "TASK": -1.0, "LAK": -1.0}, {"member": "Se", "note": "In HSE06, r²SCAN, TASK and LAK its effect on the Fermi level is uncertain. In LAK it mixes so much with the band that its mass is rough.", "HSE06": -3.0, "r²SCAN": 0.0, "TASK": -1.0, "LAK": -1.0}, {"member": "Sb", "note": "In HSE06, r²SCAN, TASK and LAK its effect on the Fermi level is uncertain. In HSE06, r²SCAN, TASK and LAK a band edge isn't well defined.", "HSE06": -2.0, "r²SCAN": -1.0, "TASK": -1.0, "LAK": -1.0}, {"member": "Te", "note": "In HSE06, r²SCAN, TASK and LAK its effect on the Fermi level is uncertain. In LAK it mixes so much with the band that its mass is rough.", "HSE06": -2.0, "r²SCAN": 0.0, "TASK": 0.0, "LAK": 0.0}, {"member": "Bi", "note": "In HSE06, r²SCAN, TASK and LAK a band edge isn't well defined. In LAK it mixes so much with the band that its mass is rough.", "HSE06": -3.0, "r²SCAN": -2.0, "TASK": -2.0, "LAK": -3.0}], "agreement": {"margin": 8.0, "all methods": {"on_each_member's_sign": {"agree": 0, "disagree": 0, "too_close_to_tell": 7}, "on_each_pair's_order": {"agree": 0, "disagree": 0, "too_close_to_tell": 21}}, "r²SCAN against HSE06": {"on_each_member's_sign": {"agree": 0, "disagree": 0, "too_close_to_tell": 7}, "on_each_pair's_order": {"agree": 0, "disagree": 0, "too_close_to_tell": 21}, "mean_difference": 1.43, "mean_absolute_difference_as_percent_of_the_mean_size": null, "mean_absolute_difference_in_changes_between_members_as_percent_of_their_mean_size": null}, "TASK against HSE06": {"on_each_member's_sign": {"agree": 0, "disagree": 0, "too_close_to_tell": 7}, "on_each_pair's_order": {"agree": 0, "disagree": 0, "too_close_to_tell": 21}, "mean_difference": 1.29, "mean_absolute_difference_as_percent_of_the_mean_size": null, "mean_absolute_difference_in_changes_between_members_as_percent_of_their_mean_size": null}, "LAK against HSE06": {"on_each_member's_sign": {"agree": 0, "disagree": 0, "too_close_to_tell": 7}, "on_each_pair's_order": {"agree": 0, "disagree": 0, "too_close_to_tell": 21}, "mean_difference": 1.14, "mean_absolute_difference_as_percent_of_the_mean_size": null, "mean_absolute_difference_in_changes_between_members_as_percent_of_their_mean_size": null}}}, {"quantity": "the scattering potential for electrons, in eV Å³", "methods_and_checks": ["Plane-wave PAW calculations in VASP 6.6.1 (our patched build) of ordered supercells with the undoped lattice, on r²SCAN's structures (with rVV10 in a layered host), with no spin–orbit coupling. Our own script unfolds their bands onto the host's. The array folds host states near the conduction edge onto each other, and the dopant's self-consistent potential mixes them. The scattering potential is the root-mean-square matrix element between those that first become nearly level, about 0.00 eV from the edge and 1.44 Å⁻¹ apart, times the cell's volume. Where a second band is nearly level at the same wavevector, the mean includes the element with it too, which may be zero by symmetry. In the Born approximation the rate of scattering between them goes as its square. It isn't a mobility, and says nothing of scattering between other states. It's left out where the dopant mixes them strongly with further levels. It hasn't been checked against measurements."], "members": [{"member": "N", "HSE06": 54.0, "r²SCAN": 51.0, "TASK": 55.0, "LAK": 56.0}, {"member": "P", "HSE06": 81.0, "r²SCAN": 75.0, "TASK": 84.0, "LAK": 91.0}, {"member": "Ge", "note": "In HSE06, r²SCAN, TASK and LAK a band edge isn't well defined.", "HSE06": 59.0, "r²SCAN": 60.0, "TASK": 69.0, "LAK": 71.0}, {"member": "As", "note": "In HSE06, r²SCAN, TASK and LAK its effect on the Fermi level is uncertain.", "HSE06": 110.0, "r²SCAN": 100.0, "TASK": 110.0, "LAK": 120.0}, {"member": "Se", "note": "In HSE06, r²SCAN, TASK and LAK its effect on the Fermi level is uncertain. In LAK it mixes so much with the band that its mass is rough.", "HSE06": 200.0, "r²SCAN": 180.0, "TASK": 210.0, "LAK": 220.0}, {"member": "Sn", "note": "In HSE06, r²SCAN, TASK and LAK other states lie between the host's edges, so the cell's own gap is narrower.", "HSE06": 92.0, "r²SCAN": 95.0, "TASK": 110.0, "LAK": 120.0}, {"member": "Sb", "note": "In HSE06, r²SCAN, TASK and LAK its effect on the Fermi level is uncertain. In HSE06, r²SCAN, TASK and LAK a band edge isn't well defined.", "HSE06": 140.0, "r²SCAN": 140.0, "TASK": 160.0, "LAK": 170.0}, {"member": "Te", "note": "In HSE06, r²SCAN, TASK and LAK its effect on the Fermi level is uncertain. In LAK it mixes so much with the band that its mass is rough.", "HSE06": 230.0, "r²SCAN": 210.0, "TASK": 240.0, "LAK": 260.0}, {"member": "Tl", "note": "In r²SCAN, TASK and LAK it has a moment. In r²SCAN its carriers are neither clearly free nor clearly bound.", "r²SCAN": 130.0}, {"member": "Pb", "note": "In HSE06, r²SCAN, TASK and LAK other states lie between the host's edges, so the cell's own gap is narrower.", "HSE06": 130.0, "r²SCAN": 130.0, "TASK": 150.0, "LAK": 160.0}, {"member": "Bi", "note": "In HSE06, r²SCAN, TASK and LAK a band edge isn't well defined. In LAK it mixes so much with the band that its mass is rough.", "HSE06": 200.0, "r²SCAN": 190.0, "TASK": 220.0, "LAK": 230.0}], "agreement": {"margin": 10.0, "all methods": {"on_each_member's_sign": {"agree": 10, "disagree": 0}, "on_each_pair's_order": {"agree": 41, "disagree": 0, "too_close_to_tell": 4}}, "HSE06 against r²SCAN": {"on_each_member's_sign": {"agree": 10, "disagree": 0}, "on_each_pair's_order": {"agree": 41, "disagree": 0, "too_close_to_tell": 4}, "mean_difference": 6.5, "mean_absolute_difference_as_percent_of_the_mean_size": 5.9, "mean_absolute_difference_in_changes_between_members_as_percent_of_their_mean_size": 14.4}, "TASK against r²SCAN": {"on_each_member's_sign": {"agree": 10, "disagree": 0}, "on_each_pair's_order": {"agree": 41, "disagree": 0, "too_close_to_tell": 4}, "mean_difference": 17.7, "mean_absolute_difference_as_percent_of_the_mean_size": 14.4, "mean_absolute_difference_in_changes_between_members_as_percent_of_their_mean_size": 17.2}, "LAK against r²SCAN": {"on_each_member's_sign": {"agree": 10, "disagree": 0}, "on_each_pair's_order": {"agree": 41, "disagree": 0, "too_close_to_tell": 4}, "mean_difference": 26.7, "mean_absolute_difference_as_percent_of_the_mean_size": 21.7, "mean_absolute_difference_in_changes_between_members_as_percent_of_their_mean_size": 25.2}}}, {"quantity": "the scattering potential for holes, in eV Å³", "methods_and_checks": ["Plane-wave PAW calculations in VASP 6.6.1 (our patched build) of ordered supercells with the undoped lattice, on r²SCAN's structures (with rVV10 in a layered host), with no spin–orbit coupling. Our own script unfolds their bands onto the host's. The array folds host states near the valence edge onto each other, and the dopant's self-consistent potential mixes them. The scattering potential is the root-mean-square matrix element between those that first become nearly level, about 0.14 eV from the edge and 0.62 Å⁻¹ apart, times the cell's volume. Where a second band is nearly level at the same wavevector, the mean includes the element with it too, which may be zero by symmetry. In the Born approximation the rate of scattering between them goes as its square. It isn't a mobility, and says nothing of scattering between other states. It's left out where the dopant mixes them strongly with further levels. It hasn't been checked against measurements."], "members": [{"member": "Mg", "note": "It lowers its site's symmetry to the point group 3m. Another site or form lies close, and the other methods might prefer it. In HSE06, r²SCAN, TASK and LAK other states lie between the host's edges, so the cell's own gap is narrower.", "HSE06": 15.0, "r²SCAN": 15.0, "TASK": 16.0, "LAK": 15.0}, {"member": "Al", "note": "In r²SCAN, TASK and LAK it has a moment.", "r²SCAN": 24.0, "TASK": 25.0, "LAK": 24.0}, {"member": "Zn", "note": "In r²SCAN, TASK and LAK it has a moment.", "r²SCAN": 23.0, "TASK": 24.0, "LAK": 23.0}, {"member": "Ga", "note": "In r²SCAN, TASK and LAK it has a moment.", "r²SCAN": 25.0, "TASK": 25.0, "LAK": 25.0}, {"member": "In", "note": "In r²SCAN, TASK and LAK it has a moment.", "r²SCAN": 24.0, "TASK": 25.0, "LAK": 24.0}, {"member": "Tl", "note": "In r²SCAN, TASK and LAK it has a moment. In r²SCAN its carriers are neither clearly free nor clearly bound.", "TASK": 25.0, "LAK": 24.0}], "agreement": {"margin": 10.0, "all methods": {"on_each_member's_sign": {"agree": 6, "disagree": 0}, "on_each_pair's_order": {"agree": 0, "disagree": 0, "too_close_to_tell": 15}}, "LAK against TASK": {"on_each_member's_sign": {"agree": 6, "disagree": 0}, "on_each_pair's_order": {"agree": 0, "disagree": 0, "too_close_to_tell": 15}, "mean_difference": -0.833, "mean_absolute_difference_as_percent_of_the_mean_size": 3.6, "mean_absolute_difference_in_changes_between_members_as_percent_of_their_mean_size": null}, "r²SCAN against TASK": {"on_each_member's_sign": {"agree": 5, "disagree": 0}, "on_each_pair's_order": {"agree": 0, "disagree": 0, "too_close_to_tell": 10}, "mean_difference": -0.8, "mean_absolute_difference_as_percent_of_the_mean_size": 3.5, "mean_absolute_difference_in_changes_between_members_as_percent_of_their_mean_size": null}}}]}